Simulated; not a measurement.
{"formula": "Ba2InO3F", "space_group": "P4/nmm", "property": "lattice thermal conductivity", "of": {"temperature_K": 600}, "method": {"name": "the phonons' Boltzmann equation with three-phonon, four-phonon and isotope scattering, and wave-like tunnelling between branches, on forces from r²SCAN", "program": "The DFT code, phono3py 4.13 and FourPhonon 1.3, with our own scripts for the force constants", "known_error": "In our tests near 300 K, some in PBEsol, crystals that were too anharmonic for this method or had imaginary modes came out at 0.3 to 4 times the measured value."}, "notes": ["The crystal is taken as perfectly ordered, and any mixing of its elements on one kind of site, as in a solid solution, would usually lower the conductivity, and greatly if their masses differ widely.", "An element's sites are numbered in the order in which the structure lists them.", "Wavevectors q are in the reciprocal axes of the conventional cell.", "The remaining notes are on the crystal's structure and ground state.", "The gap in r²SCAN is typically 20 to 30% too narrow, by our tests."], "caution": "Some of these results are doubtful; see the notes after them.", "structure": {"origin_choice": 2, "cell": {"a": 4.178, "c": 13.923}, "sites": [["Ba", "2c", 0.25, 0.25, 0.1021], ["Ba", "2c", 0.25, 0.25, 0.3801], ["In", "2c", 0.25, 0.25, 0.7663], ["O", "2c", 0.25, 0.25, 0.9179], ["O", "4f", 0.75, 0.25, 0.2591], ["F", "2c", 0.25, 0.25, 0.5743]], "relaxed_in": "r²SCAN", "starting_structure": "a calculated one from the Materials Project"}, "values": {"conductivity_W_per_m_K": null}, "ground_state": {"method": "r²SCAN", "program": "dft", "energy_above_hull_meV_per_atom": 0, "magnetic_order": "none"}, "notes_on_the_results": {"notes": ["The conductivity isn't settled, since at 600 K the calculated widths of its phonons are on average 23.0% of their frequencies, counting none as over 100%, and we trust this perturbation theory only up to 8%. Without four-phonon scattering, whose calculated rates are unsure once they are so high, the mean width would be 9.3%. The fitted force constants give no imaginary phonon.", "The solution itself came to 1.00 W/(m K), as a mean over directions. That and the figures below may be far off, and count as no values. In our tests, crystals that were too anharmonic mostly came out at 0.4 to 0.9 times their measured conductivities, but CuI at 4 times. The force constants were fitted to the forces in 72 randomly displaced supercells, with Born charges found by perturbation theory with r²SCAN.", "By direction, the solution came to 1.15 W/(m K) in the plane of a and b, and 0.70 along c.", "The heat capacity is 2.30 MJ/(m³ K). In displacements as large as classical thermal motion's, the cubic forces are 25% of the harmonic ones. The strongest bonds set that figure, which says little of a loosely held atom. Over all the modes, most of which carry little heat, the phonons' widths are on average 23.0% of their frequencies, and would be 9.3% without four-phonon scattering. Four-phonon collisions make 29% of the scattering of those that carry the heat.", "Half of the heat is carried by phonons below 56 cm⁻¹, and nine tenths below 523, in a spectrum that reaches 674. Half is carried by free paths of over 1.5 nm, in modes that hold 1.7% of the heat capacity. Half is carried by phonons that are faster than 2.3 km/s, and half by those that live longer than 0.83 ps. These medians follow whichever modes still carry the heat, so more scattering can raise them.", "By frequency, in steps of 100 cm⁻¹ from zero, the shares of the heat are 58, 9, 11, 5, 4 and 11%, with 3% above 600. By branch, counted from the lowest at each wavevector, the first 6 carry 18, 16, 10, 4, 6 and 0%, and the other 36 together 46%.", "These are the 8 modes with the largest shares of the heat on this mesh of 507 wavevectors, each with its number of equivalent wavevectors, its frequency, speed and lifetime, and their joint share: branch 1 at q = (1/13, 0, 0), ×4, 14 cm⁻¹, 2.4 km/s, 29 ps, 6.4%; branch 3 at q = (1/13, 0, 0), ×4, 29 cm⁻¹, 4.7 km/s, 5.6 ps, 4.7%; branch 5 at q = (1/13, 0, 1/3), ×8, 48 cm⁻¹, 3.5 km/s, 3.0 ps, 3.3%; branch 2 at q = (1/13, 1/13, 0), ×4, 20 cm⁻¹, 2.3 km/s, 16 ps, 3.0%; branch 2 at q = (1/13, 0, 1/3), ×8, 24 cm⁻¹, 2.4 km/s, 6.1 ps, 2.9%; branch 2 at q = (1/13, 0, 0), ×4, 18 cm⁻¹, 2.8 km/s, 8.5 ps, 2.6%; branch 3 at q = (0, 0, 1/3), ×2, 35 cm⁻¹, 4.1 km/s, 4.7 ps, 2.3%; branch 1 at q = (1/13, 0, 1/3), ×8, 24 cm⁻¹, 2.2 km/s, 5.1 ps, 2.1%. The modes nearest Γ also stand for the longer waves that the mesh misses, so their shares, and those of the lowest frequencies, depend on the mesh. The four-phonon rates are sampled at random, so the lifetime and share of a mode that is scattered mostly that way can be far off.", "It would be 34% higher without four-phonon scattering, the same with one isotope of each element, and the same by relaxation times, which treat every collision as resisting the flow. Tunnelling between modes gives 45% of it, or 0.46 W/(m K), which is left out of the shares of the heat above. Our own correction for the longest sound waves, which phono3py's mesh samples poorly, gives 7% of the conductivity. In grains of 100 nm, whose walls scatter every phonon, it is 0.95 W/(m K), or 95% as much. Of the heat in those grains, tunnelling aside, half is carried below 79 cm⁻¹ and nine tenths below 533, and the lowest three branches carry 39%. With the bulk crystal's tunnelling, the conductivity within such a grain is 1.09 W/(m K) along a, 1.09 along b and 0.67 along c. Tunnelling isn't calculated again for the mean values without four-phonon scattering, with one isotope of each element and in grains, but is held at 0.46 W/(m K).", "By the fitted force constants, the lowest optical mode at Γ is 42 cm⁻¹, moving the atoms mostly perpendicular to c, with 62% of its kinetic energy on Ba (44% on Ba2 and 18% on Ba1) and 27% on In; and the lowest mode of the waves that double the cell, at Z, is 22 cm⁻¹, moving the atoms mostly perpendicular to c, with 63% of its kinetic energy on Ba (38% on Ba1 and 25% on Ba2), 25% on In and 11% on O. Under 40 cm⁻¹ the fit can be off by tens of cm⁻¹, and can hide a weak instability.", "At 600 K its phonons are strongly damped. Heat then also shifts their frequencies, which is left out, and can change the value by a third or more.", "A separate calculation of its harmonic spectrum, by frozen waves, found no imaginary mode at its own wavevectors."]}, "run_times": {"this_property": ["Drawing of randomly displaced supercells: 2 s on 4 vCPUs (AMD EPYC).", "r²SCAN single point, 40 runs: from 7 s (70 atoms, 3 k-points) to 19 s (70 atoms, 2×2×2 k-mesh) on 16 vCPUs (AMD EPYC), summing to 6.8 min.", "r²SCAN single point, 36 runs: from 10 s (42 atoms, 3 k-points) to 22 s (56 atoms, 4 k-points) on 4 vCPUs (AMD EPYC), summing to 10 min.", "r²SCAN DFPT permittivity and Born charges with their ground state (14 atoms, 36 k-points, further k-points of its own for the field's response): 9 s on 16 vCPUs (AMD EPYC).", "phono3py and FourPhonon, phonon Boltzmann transport with three-phonon scattering and randomly sampled four-phonon processes, after a fit of force constants to given forces (14 atoms, 507 three-phonon q-points): 2.3 min on 16 vCPUs (AMD EPYC).", "Together these used 3.1 vCPU-hours."]}}